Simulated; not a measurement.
{"formula": "SbAs", "space_group": "R3m", "property": "relaxed structure and ground state", "method": {"name": "revPBE+D3", "program": "dft", "in_general": "The crystal is relaxed with density functional theory in a plane-wave PAW code, using revPBE+D3, with spin. That is revPBE, a GGA functional, with the D3(BJ) correction for dispersion forces. DFT starts from a learned potential's guess (PET-MAD or PET-OMat) where that lies near the starting structure, and from the starting structure too where the guess goes far. A few collinear magnetic orders are tried wherever a moment survives, and the relaxation keeps the starting symmetry unless such an order lowers it. All this is at 0 K, for perfectly ordered crystals, without zero-point energy, spin–orbit coupling or a Hubbard U.", "caveats": ["SbAs is usually described with Sb and As sharing the one site of arsenic's structure. This is an ordered model of it, in R3m."]}, "values": {"volume_Å3_per_atom": 24.16, "density_g_per_cm3": 6.76, "formation_energy_eV_per_atom": -0.016, "band_gap_eV": 0.0, "magnetic_order": "none"}, "structure": {"cell": {"a": 4.03, "c": 10.308}, "sites": [["Sb", "3a", 0, 0, 0.232], ["As", "3a", 0, 0, 0.7599]], "relaxed_in": "revPBE+D3", "starting_structure": "a guess, made by ordering Sb and As on the sites of arsenic's structure, in the cell of an entry of the Crystallography Open Database", "before_relaxation": {"space_group": "R3m", "cell": {"a": 4.025, "c": 10.837}, "sites": [["Sb", "3a", 0, 0, 0.232], ["As", "3a", 0, 0, 0.768]]}}, "notes_on_the_results": {"notes": ["Relaxed SbAs: space group R3m, 2 atoms in the primitive cell, 24.16 Å³ per atom, 6.76 g/cm³", "Neighbours: Sb has 6 As (3 at 2.73 and 3 at 3.07 Å). As has 6 Sb (3 at 2.73 and 3 at 3.07 Å).", "Formation energy: −0.016 eV per atom, from rhombohedral Sb (space group R-3m) and grey As (space group R-3m).", "Magnetism: no moments survive from a start with parallel spins.", "Band gap (revPBE+D3): none, as the valence and conduction bands overlap, by at least 0.57 eV. The density of states at the Fermi level, averaged over about 0.1 eV, is 0.11 per eV per atom."]}, "run_times": {"this_calculation": ["The learned potential PET-MAD, first guess at the structure, which DFT may not use (2 atoms): 29 s on 4 vCPUs (AMD EPYC).", "revPBE+D3 single point, 3 runs (2 atoms): from 5 s (6×6×6 k-mesh, light settings) to 7 s (196 k-points, spin-polarised) on 4 vCPUs (Intel Xeon), summing to 18 s.", "revPBE+D3 relaxation, 4 runs (2 atoms): from 6 s (9×9×9 k-mesh, 6 steps) to 21 s (17×17×17 k-mesh, 7 steps) on 4 vCPUs (AMD EPYC), summing to 44 s.", "revPBE+D3 single point with band energies, 4 runs (2 atoms, 1,024 k-points): from 4 s (bands at 32 k-points) to 10 s (bands at 1,486 k-points) on 4 vCPUs (AMD EPYC), summing to 24 s.", "s-dftd3, D3 dispersion energies at several volumes (2 atoms): 2 s on 4 vCPUs (AMD EPYC).", "Together these used 7.8 vCPU-minutes."]}}